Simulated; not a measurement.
{"formula": "Zr3AuC", "space_group": "Cmcm", "property": "Bader charges", "method": {"name": "r²SCAN, with Bader's analysis of the density", "program": "our DFT code", "known_error": "In our tests on over 100 crystals, our DFT code's and VASP's mean charges of an element differed by 0.01 e in the median, and by about 0.3 e at most, in perchlorates, where our DFT code's match a calculation with all the electrons."}, "notes": ["Sites are numbered by element in the order of the structure's list, and are given only where an element's atoms differ by 0.05 e or more.", "A Bader charge is not an oxidation state: in a salt it's usually smaller, and in an alloy it also counts how the atoms share the space.", "Our own script averages the atoms' charges, and gives any maximum of the density on a bond between two like atoms of a non-metal or metalloid to those atoms.", "Electrons between the atoms, as in an electride, count as an atom's unless the density has a maximum there.", "The values leave out spin–orbit coupling."], "values": {"mean_charges_e": {"Zr": 1.48, "Au": -2.16, "C": -2.28}, "charges_of_unlike_sites_e": {"Zr1": 1.33, "Zr2": 1.55}, "mean_basin_volumes_Å3": {"Zr": 15.4, "Au": 29.4, "C": 15.3}}, "structure": {"cell": {"a": 3.395, "b": 11.755, "c": 9.096}, "sites": [["Zr", "4c", 0, 0.051, 0.25], ["Zr", "8f", 0, 0.3741, 0.0529], ["Au", "4c", 0, 0.7491, 0.25], ["C", "4a", 0, 0, 0]], "relaxed_in": "r²SCAN", "starting_structure": "a calculated one from the Open Quantum Materials Database"}, "ground_state": {"method": "r²SCAN", "program": "our DFT code", "energy_above_hull_meV_per_atom": 0, "magnetic_order": "none"}, "run_times": {"this_property": ["Our DFT code, r²SCAN single point with Bader charges (10 atoms, 576 k-points): 35 s on 4 vCPUs (AMD EPYC)."]}}